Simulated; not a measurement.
{"formula": "Ca2LaScSe4", "space_group": "P2/m", "property": "relaxed structure and formation energy", "method": {"name": "r²SCAN+rVV10", "program": "dft"}, "notes": ["A learned potential took the relaxation's first steps, and DFT finished it. No distortion of lower symmetry was looked for, except any that an order of spins or orbitals brings, so the crystal may be unstable against one.", "The hull is built from a list of measured and predicted phases of these elements, in the same method. Most of those were relaxed by a learned potential and then loosely by DFT, which in a few left the potential's cell as it was.", "In our tests the cohesive energies of 22 transition metals missed by 0.4 eV per atom on average, and a compound carries its elements' errors in proportion.", "The states at the Fermi level are averaged over about 0.1 eV.", "A label such as Ca1 counts that element's sites, in the structure's order.", "Through its 6 Se, Ca1 shares edges with 6 Ca, 4 La and 2 Sc, and corners with 6 Sc. Through its 6 Se, Ca2 shares edges with 6 Ca, 2 La and 4 Sc, and corners with 6 La. Through its 6 Se, La shares edges with 6 Ca, 2 La and 4 Sc, and corners with 6 Ca. Through its 6 Se, Sc shares edges with 6 Ca, 4 La and 2 Sc, and corners with 6 Ca.", "The formation energy is relative to fcc Ca, double hcp La, hcp Sc (ferromagnetic in r²SCAN+rVV10, unlike the real metal; the moments lower that metal by about 40 meV per Sc atom) and trigonal Se.", "Our list of phases has no other structure of this formula, so none was compared."], "structure": {"cell": {"a": 7.122, "b": 4.104, "c": 7.208, "beta": 109.16}, "sites": [["Ca", "1a", 0, 0, 0], ["Ca", "1e", 0.5, 0.5, 0], ["La", "1f", 0, 0.5, 0.5], ["Sc", "1g", 0.5, 0, 0.5], ["Se", "2m", 0.2669, 0, 0.7533], ["Se", "2n", 0.2678, 0.5, 0.2584]], "relaxed_in": "r²SCAN+rVV10", "before_relaxation": {"source": "a calculated one from the Alexandria database", "space_group": "P2/m", "cell": {"a": 7.161, "b": 4.134, "c": 7.267, "beta": 109.12}, "sites": [["Ca", "1a", 0, 0, 0], ["Ca", "1e", 0.5, 0.5, 0], ["La", "1f", 0, 0.5, 0.5], ["Sc", "1g", 0.5, 0, 0.5], ["Se", "2m", 0.266, 0, 0.752], ["Se", "2n", 0.2677, 0.5, 0.2594]]}}, "values": {"formation_energy_eV_per_atom": -2.116, "energy_above_hull_meV_per_atom": 88, "cohesive_energy_eV_per_atom": 5.08, "band_gap_eV": 0.0, "states_at_fermi_level_per_eV_per_atom": 0.47, "unenhanced_sommerfeld_coefficient_mJ_per_K2_per_mol_of_atoms": 1.11, "density_g_per_cm3": 4.84, "volume_Å3_per_atom": 24.87, "magnetic_order": "none", "dimensions_of_bonding": 3, "is_polar": false, "nearest_neighbours_Å": {"Sc–Se": 2.84, "Ca–Se": 2.86, "La–Se": 2.97}, "neighbours": {"Ca1": "6 Se at 3.00 Å [CaSe₆ octahedron, angles 86 to 94°]", "Ca2": "6 Se (4 at 2.86 and 2 at 2.87 Å) [CaSe₆ octahedron, angles 86 to 94°]", "La": "6 Se (2 at 2.97 and 4 at 2.98 Å) [LaSe₆ octahedron]", "Sc": "6 Se at 2.84 Å [ScSe₆ octahedron]", "Se1": "1 Sc at 2.84 Å, 3 Ca (2 at 2.86 and 1 at 3.00 Å) and 2 La at 2.98 Å", "Se2": "2 Sc at 2.84 Å, 3 Ca (1 at 2.87 and 2 at 3.00 Å) and 1 La at 2.97 Å"}, "lowest_mixture_of_other_formulas": [{"formula": "CaSe", "space_group": "Fm-3m", "share_of_atoms": 0.5, "formation_energy_eV_per_atom": -2.337, "structure_is_from": "the Materials Project"}, {"formula": "LaSe", "space_group": "Fm-3m", "share_of_atoms": 0.25, "formation_energy_eV_per_atom": -2.274, "structure_is_from": "the Materials Project"}, {"formula": "ScSe", "space_group": "P6_3/mmc", "share_of_atoms": 0.25, "formation_energy_eV_per_atom": -1.866, "structure_is_by_analogy": true}], "energy_above_that_mixture_meV_per_atom": 88}, "notes_on_the_results": {"notes": ["The ScSe in the mixture lies 33 meV per atom below a measured form, which is in space group Fm-3m (COD 1537916).", "No lower state came from starting with parallel or opposed spins. The first, coarse run had moments, which died in the relaxation."], "on_the_method": {"known_error": "On compounds with a large volume per atom in our tests, it missed measured formation enthalpies by 0.06 eV per atom and volumes by 1.7% on average. Its competing phases and elements may have used any of our builds. Put on one zero, their energies agreed within 0.13 meV per atom in nine of ten, but about one magnetic run in fifty ended in another state."}}, "run_times": {"relaxation_and_ground_state": ["The learned potential PET-MAD, first guess at the structure, which DFT may not use (8 atoms): 11 s on 4 vCPUs (AMD EPYC).", "r²SCAN+rVV10 single point, 6 runs (8 atoms): from 13 s (168 k-points, light settings) to 20 s (200 k-points, light settings) on 4 vCPUs, summing to 1.7 min.", "r²SCAN+rVV10 single point, 8 runs: from 8 s (8 atoms, 168 k-points, spin-polarised, light settings) to 20 s (16 atoms, 100 k-points, spin-polarised, light settings) on 16 vCPUs, summing to 1.7 min.", "r²SCAN+rVV10 relaxation, 2 runs (8 atoms, 200 k-points, spin-polarised, 5 steps): 21 to 30 s each on 16 vCPUs (AMD EPYC).", "r²SCAN+rVV10 single point with band energies (8 atoms, 240 k-points, bands at 324 k-points): 12 s on 16 vCPUs (AMD EPYC).", "Together these used 52 vCPU-minutes."]}}